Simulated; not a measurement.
{"formula": "HgIrBr6", "space_group": "C2/m", "property": "plasma frequency and Fermi velocity", "method": {"name": "r²SCAN+rVV10", "program": "The DFT code and BoltzTraP2 26.3.1", "known_error": "In our tests on 28 metals, its plasma frequencies missed the measured ones by 13% in the median and were mostly too high, most of all in the magnets Fe and FeSn, at 1.7 and 2.6 times the measured."}, "notes": ["BoltzTraP2 interpolated the bands from 2004 irreducible k-points. The sums over the Fermi surface are at 300 K, without spin–orbit coupling. The plasma frequency is Drude's, unscreened. All electrons are taken to have one mean free path λ, which isn't calculated. Correlations that make electrons heavier are left out.", "These are the figures of the magnetic order that is given, and can change much with that order.", "The remaining notes are on the crystal's structure and ground state.", "The ground state's two gaps alone don't show whether spin–orbit coupling has inverted the bands.", "Without a U, r²SCAN+rVV10 can turn an insulating oxide or halide with moments into a metal.", "The magnetic orders were compared without spin–orbit coupling, which is strong on Ir, and can change which is lowest.", "r²SCAN+rVV10 can give a metal moments that are too large, or that the real one lacks, and can choose the wrong order."], "caution": "The crystal's structure or ground state is in some doubt; see the notes after the results.", "structure": {"cell": {"a": 6.858, "b": 10.829, "c": 6.601, "beta": 110.96}, "sites": [["Hg", "2a", 0, 0, 0], ["Ir", "2d", 0, 0.5, 0.5], ["Br", "4i", 0.2851, 0, 0.7263], ["Br", "8j", 0.2249, 0.3374, 0.7342]], "relaxed_in": "r²SCAN+rVV10", "starting_structure": "a calculated one from the Alexandria database"}, "values": {"plasma_frequency_eV": 0.45, "rms_fermi_velocity_1e5_m_per_s": 1.01, "resistivity_times_mean_free_path_1e-16_ohm_m2": 283, "lowest_plasma_frequency_eV": 0.22, "highest_plasma_frequency_eV": 0.69, "resistivity_times_mean_free_path_along_best_axis_1e-16_ohm_m2": 134, "resistivity_times_mean_free_path_along_worst_axis_1e-16_ohm_m2": 807}, "ground_state": {"method": "r²SCAN+rVV10", "program": "dft", "energy_above_hull_meV_per_atom": 55, "magnetic_order": "antiferromagnetic"}, "notes_on_the_results": {"notes": ["The plasma frequency is 0.69 eV along c, 0.28 along b and 0.22 normal to the bc plane, with a root mean square of 0.45. On their own k-mesh, these sums have 0.21 states per eV and atom at the Fermi level.", "The resistivity times λ is 134 × 10⁻¹⁶ Ω m² along c, 533 along b and 807 normal to the bc plane, with a harmonic mean of 283.", "The remaining notes are on the crystal's structure and ground state.", "In its magnetic order, a distortion strains the crystal by up to 0.2% and shifts atoms by up to 0.03 Å, which is averaged out in the structure that is given."]}, "run_times": {"this_property": ["r²SCAN+rVV10 single point with band energies, 11 runs (16 atoms, 256 k-points, spin-polarised): from 81 s (bands at 91 k-points) to 2.7 min (bands at 347 k-points) on 16 vCPUs (Intel Xeon), summing to 22 min.", "BoltzTraP2, band interpolation and Boltzmann transport, 4 runs (16 atoms, 10 bands): from 3 s (91 irreducible k-points) to 18 s (2,004 irreducible k-points) on 4 vCPUs (AMD EPYC), summing to 29 s.", "Together these used 5.8 vCPU-hours."]}}